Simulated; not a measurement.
{"formula": "Mn5Pd6Ge", "space_group": "C2/m", "property": "plasma frequency and Fermi velocity", "method": {"name": "r²SCAN", "program": "The DFT code and BoltzTraP2 26.3.1", "known_error": "In our tests on 28 metals, its plasma frequencies missed the measured ones by 13% in the median and were mostly too high, most of all in the magnets Fe and FeSn, at 1.7 and 2.6 times the measured."}, "notes": ["BoltzTraP2 interpolated the bands from 935 irreducible k-points. The sums over the Fermi surface are at 300 K, without spin–orbit coupling. The plasma frequency is Drude's, unscreened. All electrons are taken to have one mean free path λ, which isn't calculated. Correlations that make electrons heavier are left out.", "These are the figures of the magnetic order that is given, and can change much with that order.", "The remaining notes are on the crystal's structure and ground state.", "r²SCAN can give a metal moments that are too large, or that the real one lacks, and can choose the wrong order.", "r²SCAN's large moments on Mn made several metals' volumes over 5% too large in our tests."], "values": {"plasma_frequency_eV": 3.55, "rms_fermi_velocity_1e5_m_per_s": 4.78, "resistivity_times_mean_free_path_1e-16_ohm_m2": 20.3, "lowest_plasma_frequency_eV": 2.77, "highest_plasma_frequency_eV": 4.73, "resistivity_times_mean_free_path_along_best_axis_1e-16_ohm_m2": 12.2, "resistivity_times_mean_free_path_along_worst_axis_1e-16_ohm_m2": 30.4, "spin_polarisation_of_current_percent": 14}, "structure": {"cell": {"a": 13.548, "b": 5.738, "c": 4.596, "beta": 96.75}, "sites": [["Mn", "2a", 0, 0, 0], ["Mn", "4i", 0.1676, 0, 0.6595], ["Mn", "4i", 0.3278, 0, 0.336], ["Pd", "4h", 0, 0.2546, 0.5], ["Pd", "8j", 0.1638, 0.2526, 0.1577], ["Ge", "2b", 0, 0.5, 0]], "relaxed_in": "r²SCAN", "starting_structure": "a calculated one from the Alexandria database"}, "ground_state": {"method": "r²SCAN", "program": "dft", "energy_above_hull_meV_per_atom": 37, "magnetic_order": "ferrimagnetic"}, "notes_on_the_results": {"notes": ["The plasma frequency is 4.73 eV at 21° from the normal to the ab plane, 2.78 at 3° from [10−1] and 2.77 along b, with a root mean square of 3.55.", "The resistivity times λ is 12.2 × 10⁻¹⁶ Ω m² at 19° from the normal to the ab plane and 30.4 across that direction, with a harmonic mean of 20.3.", "The mean plasma frequency is 2.68 eV for the majority spin and 2.32 eV for the minority spin, which add in squares. In these sums the two spins have 0.15 and 0.16 states per eV and atom, with root-mean-square velocities of 5.25 and 4.31 × 10⁵ m/s. With one relaxation time, the current's spin polarisation is 14%, in favour of the majority spin."]}, "run_times": {"this_property": ["r²SCAN single point with band energies, 7 runs (12 atoms, 576 k-points, spin-polarised): from 25 s (bands at 312 k-points) to 1.9 min (bands at 320 k-points) on 16 vCPUs, summing to 7.5 min.", "BoltzTraP2, band interpolation and Boltzmann transport, 3 runs (12 atoms, 11 bands): from 7 s (131 irreducible k-points) to 11 s (935 irreducible k-points) on 4 vCPUs (AMD EPYC), summing to 25 s.", "Together these used 2.0 vCPU-hours."]}}